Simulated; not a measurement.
{"formula": "Cu3GeCl2F6", "space_group": "C2/m", "property": "magnetic ground state among collinear orders", "method": {"name": "r²SCAN+U (U = 3 eV on Cu)", "program": "our DFT code", "known_error": "It can choose the wrong order, or give one to a crystal that really has none, and on three antiferromagnets of divalent Cu in our tests, r²SCAN with a U made the strongest coupling 1.3 to 1.9 times the measured one. Its competing phases and elements may have used any of our builds. Put on one zero, their energies agreed within 0.13 meV per atom in nine of ten, but about one magnetic run in fifty ended in another state."}, "notes": ["The moments are spins alone, and a site's is that within a sphere whose radius is about 0.4 of its atom's shortest bond.", "A label such as Cu1 counts that element's sites, in the structure's order."], "caution": "Some of these results are doubtful; see the notes after them.", "structure": {"cell": {"a": 12.076, "b": 5.996, "c": 4.631, "beta": 92.21}, "sites": [["Cu", "2a", 0, 0, 0], ["Cu", "4f", 0.25, 0.25, 0.5], ["Ge", "2d", 0, 0.5, 0.5], ["Cl", "4i", 0.1806, 0, 0.1837], ["F", "4i", 0.3732, 0, 0.6929], ["F", "8j", 0.0578, 0.2831, 0.7327]], "relaxed_in": "r²SCAN+U (U = 3 eV on Cu)", "starting_structure": "a calculated one from the Alexandria database"}, "values": {"magnetic_order": "ferromagnetic", "kind_of_order_is_decided_in_this_method": true, "net_moment_μB_per_formula_unit": 1.0, "magnetisation_T": 0.07, "site_moments_μB": {"Cu1": 0.45, "Cu2": 0.17, "Cl": 0.05}, "spin_polarisation_at_fermi_level_percent": -100, "whole_band_gap_of_the_insulating_spin_eV": 3.07, "list_of_orders": [{"order": "parallel spins", "energy_meV_per_magnetic_atom": 0}, {"order": "spins opposed in all of the Cu1–Cu2 pairs at 4.15 Å, all of the Cu1–Cu1 pairs at 4.63 Å, none of the Cu1–Cu2 pairs at 5.84 Å and all of the Cu1–Cu1 pairs at 6.74 Å", "energy_meV_per_magnetic_atom": 8.1}, {"order": "spins opposed in none of the Cu1–Cu2 pairs at 4.15 Å, none of the Cu1–Cu1 pairs at 4.63 Å, all of the Cu1–Cu2 pairs at 5.84 Å and half of the Cu1–Cu1 pairs at 6.74 Å (0.2 to 0.5 μB on only 2/3 of the Cu)", "energy_meV_per_magnetic_atom": 25}]}, "ground_state": {"method": "r²SCAN+U", "program": "our DFT code", "energy_above_hull_meV_per_atom": 67}, "repeats": [{"of": "relaxation and ground state", "report": ["VASP relaxed Cu₃GeCl₂F₆ again in r²SCAN+U, from our DFT code's structure and magnetic order, with VASP's own PAW files. Our DFT code's values are in brackets.", "It has space group C2/m, with a = 12.098 Å (12.076 Å), b = 5.973 Å (5.996 Å), c = 4.627 Å (4.631 Å), β = 91.97° (92.21°), and no atom shifted by more than 0.016 Å within the cell.", "Formation energy: −1.687 eV per atom (−1.756).", "Volume: 13.92 Å³ per atom (13.96).", "Gap: 0.00 eV (0.00).", "Net moment: 1.00 μB per formula unit (1.00).", "Largest site moment: 0.48 μB (0.45).", "VASP's U acts within its atomic spheres, on other orbitals than our DFT code's, so the codes differ more than they would without a U. In our tests VASP's gaps were 0.1 to 0.4 eV larger with divalent Cu, and up to 0.3 smaller with monovalent. It bound monovalent Cu more weakly against divalent, by 0.3 to 0.5 eV for each Cu atom, where our DFT code matches the measured enthalpies by which its U was chosen. VASP's fitted energies for Cu, Cl and F were matched to our DFT code's results, so the formation energies agree partly by construction.", "The repeat ended in the magnetic order that it was started in.", "VASP can't search for the lowest filling of the d orbitals, so it was started from the one that our DFT code found, and kept that. Started from free atoms instead, it finds the same filling."], "run_times": {"this_calculation": ["The learned potential PET-OMat, finite-difference Hessian to precondition DFT's relaxation (12 atoms): 14 s on 4 vCPUs (AMD EPYC).", "VASP, r²SCAN+U relaxation (12 atoms, 576 k-points, spin-polarised, 3 steps): 27 min on 32 vCPUs (Intel Xeon).", "VASP, r²SCAN+U single point (12 atoms, 576 k-points, spin-polarised): 18 min on 16 vCPUs (Intel Xeon).", "VASP, r²SCAN+U single point with band energies (12 atoms, 576 k-points, bands at 925 k-points, spin-polarised): 35 min on 32 vCPUs (AMD EPYC).", "Together these used 38 vCPU-hours."]}}], "notes_on_the_results": {"notes": ["By their coarse meshes of k-points, the list's energies can be several meV off.", "The polarisation is averaged over about 0.1 eV, and is negative since it favours the minority spin.", "This is the lowest state found from 13 collinear starts. The list's distances and energies, per magnetic atom, are from rougher runs with fewer k-points, on the structure relaxed from parallel spins. With the full k-points, and relaxed only where that promised a gain, the best other state lies 8.9 meV per magnetic atom higher. The list leaves out further states, from +25 up. The atoms that count as magnetic here are 1/3 of the Cu.", "The electrons with a U may settle in several states, and this is the lowest that a search found in this cell.", "It is a half-metal, with its gap in the majority spin.", "The crystal comes out as a metal with its U, which suits insulators: a U favours moments, and an order of charges or orbitals that would open a gap can be missed."]}}